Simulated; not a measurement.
{"formula": "BaIrGe2", "space_group": "Cmcm", "property": "plasma frequency and Fermi velocity", "method": {"name": "r²SCAN", "program": "The DFT code and BoltzTraP2 26.3.1", "known_error": "In our tests on 28 metals, its plasma frequencies missed the measured ones by 13% in the median and were mostly too high, most of all in the magnets Fe and FeSn, at 1.7 and 2.6 times the measured."}, "notes": ["BoltzTraP2 interpolated the bands from 489 irreducible k-points. The sums over the Fermi surface are at 300 K, without spin–orbit coupling. The plasma frequency is Drude's, unscreened. All electrons are taken to have one mean free path λ, which isn't calculated. Correlations that make electrons heavier are left out."], "caution": "The crystal's structure or ground state is in some doubt; see the notes after the results.", "structure": {"cell": {"a": 4.729, "b": 17.648, "c": 4.385}, "sites": [["Ba", "4c", 0, 0.1057, 0.25], ["Ir", "4c", 0, 0.3164, 0.25], ["Ge", "4c", 0, 0.4565, 0.25], ["Ge", "4c", 0, 0.7513, 0.25]], "relaxed_in": "r²SCAN", "starting_structure": "a calculated one from the Open Quantum Materials Database"}, "values": {"plasma_frequency_eV": 3.81, "rms_fermi_velocity_1e5_m_per_s": 4.96, "resistivity_times_mean_free_path_1e-16_ohm_m2": 17.6, "lowest_plasma_frequency_eV": 2.17, "highest_plasma_frequency_eV": 5.23, "resistivity_times_mean_free_path_along_best_axis_1e-16_ohm_m2": 9.41, "resistivity_times_mean_free_path_along_worst_axis_1e-16_ohm_m2": 48.0}, "ground_state": {"method": "r²SCAN", "program": "dft", "energy_above_hull_meV_per_atom": 82, "magnetic_order": "none"}, "notes_on_the_results": {"notes": ["The plasma frequency is 5.23 eV along c, 3.41 along a and 2.17 along b, with a root mean square of 3.81. On their own k-mesh, these sums have 0.52 states per eV and atom at the Fermi level.", "The resistivity times λ is 9.41 × 10⁻¹⁶ Ω m² along c, 23.0 along a and 48.0 along b, with a harmonic mean of 17.6.", "The remaining notes are on the crystal's structure and ground state.", "Another structure of this formula, one from Alexandria in space group Cmcm too but with its atoms arranged differently, lies 19 meV per atom below the crystal."]}, "run_times": {"this_property": ["r²SCAN single point with band energies (8 atoms, 280 k-points, bands at 79 k-points): 27 s on 4 vCPUs (Intel Xeon).", "r²SCAN single point with band energies, 4 runs (8 atoms, 280 k-points): from 8 s to 18 s (both of those: bands at 320 k-points) on 16 vCPUs, summing to 47 s.", "BoltzTraP2, band interpolation and Boltzmann transport, 3 runs (8 atoms, 6 bands): from 4 s (79 irreducible k-points) to 5 s (489 irreducible k-points) on 4 vCPUs (AMD EPYC), summing to 13 s.", "Together these used 15 vCPU-minutes."]}}